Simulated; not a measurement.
{"formula": "Sr2CaMg3", "space_group": "P4/mmm", "property": "Bader charges", "method": {"name": "r²SCAN, with Bader's analysis of the density", "program": "our DFT code", "known_error": "In our tests on over 100 crystals, our DFT code's and VASP's mean charges of an element differed by 0.01 e in the median, and by about 0.3 e at most, in perchlorates, where our DFT code's match a calculation with all the electrons."}, "notes": ["A Bader charge is not an oxidation state: in a salt it's usually smaller, and in an alloy it also counts how the atoms share the space.", "Our own script averages the atoms' charges, and gives any maximum of the density on a bond between two like atoms of a non-metal or metalloid to those atoms.", "Electrons between the atoms, as in an electride, count as an atom's unless the density has a maximum there."], "structure": {"cell": {"a": 4.117, "c": 12.418}, "sites": [["Sr", "2g", 0, 0, 0.3266], ["Ca", "1a", 0, 0, 0], ["Mg", "1d", 0.5, 0.5, 0.5], ["Mg", "2h", 0.5, 0.5, 0.1484]], "relaxed_in": "r²SCAN", "starting_structure": "a calculated one from the Alexandria database"}, "values": {"mean_charges_e": {"Sr": 1.14, "Ca": 1.2, "Mg": -1.16}, "mean_basin_volumes_Å3": {"Sr": 25.6, "Ca": 18.8, "Mg": 46.9}}, "ground_state": {"method": "r²SCAN", "program": "our DFT code", "energy_above_hull_meV_per_atom": 38, "magnetic_order": "none"}, "run_times": {"this_property": ["Our DFT code, r²SCAN single point with Bader charges (6 atoms, 432 k-points): 11 s on 4 vCPUs (AMD EPYC)."]}}